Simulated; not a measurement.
{"material": "β-Al₀.₅In₀.₂₅Ga₁.₂₅O₃/β-Al₀.₇₅Ga₁.₂₅O₃ on β-Al₀.₅In₀.₂₅Ga₁.₂₅O₃(010)", "family": "junctions of β-Ga₂O₃'s alloys", "design": {"substrate": "beta-Al0.5In0.25Ga1.25O3", "face": "010", "first": "beta-Al0.5In0.25Ga1.25O3", "second": "beta-Al0.75Ga1.25O3"}, "junction": "β-Al₀.₅In₀.₂₅Ga₁.₂₅O₃/β-Al₀.₇₅Ga₁.₂₅O₃ on β-Al₀.₅In₀.₂₅Ga₁.₂₅O₃(010)", "structure": "β-gallia", "substrate": "β-Al₀.₅In₀.₂₅Ga₁.₂₅O₃", "face": "(010)", "method": {"program": "dft", "version": "0.2.0 for most permittivities and relaxations of superlattices", "settings": "PAW at 520 eV. Each layer is relaxed in r²SCAN as a strained bulk crystal. Its band edges are those of a dielectric-dependent hybrid, which is PBE0 with its share of exact exchange set once to the inverse of the layer's electronic permittivity in r²SCAN. r²SCAN adds the shifts from a finer k-mesh and from spin–orbit coupling. The potentials at the atoms of an r²SCAN superlattice line up the two layers, whose middles are held while the interfaces relax, and the barriers are the mean of its two interfaces'."}, "check_against_measurements": {"summary": "The barrier for electrons was compared with 10 measured junctions of β-(Al,Ga)₂O₃ on β-Ga₂O₃ (Bhuiyan et al., 2020, 2021 and 2023; Wakabayashi et al., 2018), each a valence offset from photoemission plus measured gaps, with up to 52% Al, which was rounded to eighths. Its mean error was 0.07 eV in a value and 0.12 eV in a change between two junctions, but nine of the ten come from one laboratory and are uncertain by 0.15 to 0.2 eV, and four are on (100), which isn't offered here since its calculated value depends by up to 0.2 eV on where the alloy's cell is cut. The barrier for holes, on which the type of alignment rests, failed its check, and the face's effect, alloys with In or more Al, other substrates and the gaps are unchecked.", "properties": {"barrier for electrons": {"bar": "met", "least_change_taken_as_resolved": "0.2 eV"}}, "failed": {"barrier for holes": "an error in a change of 0.133 eV, against a bar of 0.06 and 0.125 for predicting no change"}}, "warnings": "An alloy is one small ordered cell, the interfaces are undoped, and the atoms don't vibrate. Whether a layer could be grown, or would relax its strain, separate or take another structure, is untested.", "definitions": "The barrier for electrons is the second layer's conduction edge less the first's, and that for holes is the first's valence edge less the second's. Of the four methods, the last is the result, and the only one that the check against measurements speaks of. The substrate only sets the lattice in the plane. Strain is positive under tension, against a lattice that in an alloy is interpolated linearly between calculated ones.", "barriers_from_the_first_layer_into_the_second_eV": {"r²SCAN": {"electrons": 0.459, "holes": -0.032}, "HSE06": {"electrons": 0.468, "holes": -0.0}, "dielectric-dependent hybrid": {"electrons": 0.513, "holes": 0.071}, "that hybrid with spin–orbit coupling": {"electrons": 0.512, "holes": 0.071}}, "calculated_alignment": "between straddling and staggered, as one barrier is under 0.1 eV", "layers": [{"material": "β-Al₀.₅In₀.₂₅Ga₁.₂₅O₃", "is_an_ordered_model_of_an_alloy": true, "strains_along_the_cell_vectors_in_the_plane_percent": [0.0, 0.0], "principal_strains_in_the_plane_percent": [0.0, 0.0], "strain_along_the_growth_percent": -0.26, "mean_bonds_A": {"In–O": 2.133, "Ga–O": 1.997, "Al–O": 1.956, "Ga–O in tetrahedra": 1.845}, "electronic_permittivity_r2scan": 3.59, "share_of_exact_exchange": 0.278, "orbitals_of_the_edges_r2scan": {"valence": {"O 2p": 0.983, "Ga 3d": 0.01}, "conduction": {"O 2s": 0.294, "O 2p": 0.065, "In 5s": 0.135, "Ga 4s": 0.416, "Ga 4p": 0.007, "Al 3s": 0.076}}, "gap_eV": {"r²SCAN": 3.026, "HSE06": 4.128, "dielectric-dependent hybrid": 5.133, "that hybrid with spin–orbit coupling": 5.135}, "structure_before_relaxing_A": {"symbols": ["O", "O", "O", "O", "O", "O", "O", "O", "O", "O", "O", "O", "In", "Ga", "Al", "Al", "Ga", "Ga", "Ga", "Ga"], "cell": [[5.814, 0.0, 0.0], [-2.852713, 11.989287, 0.0], [0.0, 0.0, 3.054]], "positions": [[0.168842, 1.978232, 0.0], [2.779763, 2.074147, 0.0], [0.079252, 5.946686, 0.0], [2.882035, 6.042601, 0.0], [0.181524, 9.91514, 0.0], [2.792444, 10.011055, 0.0], [4.308391, 0.047957, 1.527], [1.607881, 3.920497, 1.527], [4.218801, 4.016411, 1.527], [-1.257514, 7.972876, 1.527], [1.353406, 8.06879, 1.527], [-1.347104, 11.94133, 1.527], [3.018482, 4.076358, 0.0], [-0.057195, 7.912929, 0.0], [1.369162, 1.918286, 1.527], [1.592125, 10.071001, 1.527], [4.365386, 1.079036, 0.0], [-1.404099, 10.910251, 0.0], [0.022258, 4.915608, 1.527], [2.939029, 7.073679, 1.527]]}, "structure_after_relaxing_A": {"symbols": ["O", "O", "O", "O", "O", "O", "O", "O", "O", "O", "O", "O", "In", "Ga", "Al", "Al", "Ga", "Ga", "Ga", "Ga"], "cell": [[5.814, 0.0, 0.0], [-2.852713, 11.989287, 0.0], [0.0, 0.0, 3.045912]], "positions": [[0.172324, 1.80546, 0.0], [2.689821, 1.903911, 0.0], [0.147799, 6.020946, 0.0], [2.925461, 6.211402, 0.0], [0.210551, 9.965958, 0.0], [2.737432, 10.048423, 0.0], [4.296041, -0.041287, 1.522956], [1.470456, 3.772472, 1.522956], [4.379164, 3.9762, 1.522956], [-1.200866, 8.04563, 1.522956], [1.384068, 8.200569, 1.522956], [-1.391651, 11.920697, 1.522956], [2.981441, 4.074478, 0.0], [-0.000497, 7.982445, 0.0], [1.304822, 1.783593, 1.522956], [1.573304, 10.115586, 1.522956], [4.331467, 0.992159, 0.0], [-1.431858, 10.891404, 0.0], [0.059233, 4.983225, 1.522956], [2.974358, 7.239599, 1.522956]]}}, {"material": "β-Al₀.₇₅Ga₁.₂₅O₃", "is_an_ordered_model_of_an_alloy": true, "strains_along_the_cell_vectors_in_the_plane_percent": [1.32, 1.97], "principal_strains_in_the_plane_percent": [1.18, 2.34], "strain_along_the_growth_percent": -1.49, "mean_bonds_A": {"Al–O": 1.946, "Ga–O": 2.0, "Ga–O in tetrahedra": 1.853}, "electronic_permittivity_r2scan": 3.48, "share_of_exact_exchange": 0.288, "orbitals_of_the_edges_r2scan": {"valence": {"O 2p": 0.985, "Ga 4p": 0.006}, "conduction": {"O 2s": 0.3, "O 2p": 0.054, "Al 3s": 0.13, "Ga 4s": 0.495, "Ga 4p": 0.019}}, "gap_eV": {"r²SCAN": 3.453, "HSE06": 4.596, "dielectric-dependent hybrid": 5.717, "that hybrid with spin–orbit coupling": 5.718}, "structure_before_relaxing_A": {"symbols": ["O", "O", "O", "O", "O", "O", "O", "O", "O", "O", "O", "O", "Al", "Al", "Al", "Ga", "Ga", "Ga", "Ga", "Ga"], "cell": [[5.814, 0.0, 0.0], [-2.852713, 11.989287, 0.0], [0.0, 0.0, 2.959897]], "positions": [[0.168842, 1.978232, 0.0], [2.779763, 2.074147, 0.0], [0.079252, 5.946686, 0.0], [2.882035, 6.042601, 0.0], [0.181524, 9.91514, 0.0], [2.792444, 10.011055, 0.0], [4.308391, 0.047957, 1.479948], [1.607881, 3.920497, 1.479948], [4.218801, 4.016411, 1.479948], [-1.257514, 7.972876, 1.479948], [1.353406, 8.06879, 1.479948], [-1.347104, 11.94133, 1.479948], [3.018482, 4.076358, 0.0], [-0.057195, 7.912929, 0.0], [1.369162, 1.918286, 1.479948], [1.592125, 10.071001, 1.479948], [4.365386, 1.079036, 0.0], [-1.404099, 10.910251, 0.0], [0.022258, 4.915608, 1.479948], [2.939029, 7.073679, 1.479948]]}, "structure_after_relaxing_A": {"symbols": ["O", "O", "O", "O", "O", "O", "O", "O", "O", "O", "O", "O", "Al", "Al", "Al", "Ga", "Ga", "Ga", "Ga", "Ga"], "cell": [[5.814, 0.0, 0.0], [-2.852713, 11.989287, 0.0], [0.0, 0.0, 2.946501]], "positions": [[0.231598, 1.9723, -0.0], [2.774806, 2.129751, 0.0], [0.070761, 5.982338, 0.0], [2.872876, 5.959558, -0.0], [0.142828, 9.856131, -0.0], [2.808934, 10.029621, 0.0], [4.312403, 0.05647, 1.47325], [1.612199, 3.891155, 1.47325], [4.167588, 4.038887, 1.47325], [-1.222629, 7.897463, 1.47325], [1.324892, 8.038337, 1.47325], [-1.331008, 12.03469, 1.47325], [2.979726, 4.085128, 0.0], [-0.043524, 7.867979, -0.0], [1.413454, 1.936973, 1.47325], [1.561498, 10.082281, 1.47325], [4.39173, 1.14753, 0.0], [-1.398924, 10.940479, 0.0], [-1.7e-05, 4.889788, 1.47325], [2.943675, 7.05601, 1.47325]]}}], "superlattice": {"thicknesses_A": {"β-Al₀.₅In₀.₂₅Ga₁.₂₅O₃": 10.7, "β-Al₀.₇₅Ga₁.₂₅O₃": 10.3}, "atoms_held": [2, 5, 9, 12, 16, 19, 22, 25, 29, 32, 36, 39, 44, 47, 50, 53, 58, 61, 64, 67, 71, 74, 78, 81, 85, 88, 93, 96, 100, 103, 107, 110, 113, 116, 121, 124, 127, 130, 135, 138], "structure_before_relaxing_A": {"symbols": ["O", "O", "O", "O", "O", "O", "O", "O", "O", "O", "O", "O", "O", "O", "O", "O", "O", "O", "O", "O", "O", "O", "O", "O", "O", "O", "O", "O", "O", "O", "O", "O", "O", "O", "O", "O", "O", "O", "O", "O", "O", "O", "In", "In", "In", "In", "Ga", "Ga", "Ga", "Al", "Al", "Al", "Al", "Al", "Al", "Al", "Ga", "Ga", "Ga", "Ga", "Ga", "Ga", "Ga", "Ga", "Ga", "Ga", "Ga", "Ga", "Ga", "Ga", "O", "O", "O", "O", "O", "O", "O", "O", "O", "O", "O", "O", "O", "O", "O", "O", "O", "O", "O", "O", "O", "O", "O", "O", "O", "O", "O", "O", "O", "O", "O", "O", "O", "O", "O", "O", "O", "O", "O", "O", "O", "O", "Al", "Al", "Al", "Al", "Al", "Al", "Al", "Al", "Al", "Al", "Al", "Ga", "Ga", "Ga", "Ga", "Ga", "Ga", "Ga", "Ga", "Ga", "Ga", "Ga", "Ga", "Ga", "Ga", "Ga", "Ga", "Ga"], "cell": [[5.814, 0.0, 0.0], [-2.852713, 11.989287, 0.0], [0.0, 0.0, 20.973445]], "positions": [[0.172324, 1.80546, 0.0], [0.172324, 1.80546, 3.045912], [0.172324, 1.80546, 6.091824], [0.172324, 1.80546, 9.137736], [2.689821, 1.903911, 3.045912], [2.689821, 1.903911, 6.091824], [2.689821, 1.903911, 9.137736], [0.147799, 6.020946, 0.0], [0.147799, 6.020946, 3.045912], [0.147799, 6.020946, 6.091824], [0.147799, 6.020946, 9.137736], [2.925461, 6.211402, 3.045912], [2.925461, 6.211402, 6.091824], [2.925461, 6.211402, 9.137736], [0.210551, 9.965958, 0.0], [0.210551, 9.965958, 3.045912], [0.210551, 9.965958, 6.091824], [0.210551, 9.965958, 9.137736], [2.737432, 10.048423, 3.045912], [2.737432, 10.048423, 6.091824], [2.737432, 10.048423, 9.137736], [1.443328, 11.948, 1.522956], [1.443328, 11.948, 4.568868], [1.443328, 11.948, 7.61478], [1.470456, 3.772472, 1.522956], [1.470456, 3.772472, 4.568868], [1.470456, 3.772472, 7.61478], [1.470456, 3.772472, 10.660692], [4.379164, 3.9762, 1.522956], [4.379164, 3.9762, 4.568868], [4.379164, 3.9762, 7.61478], [-1.200866, 8.04563, 1.522956], [-1.200866, 8.04563, 4.568868], [-1.200866, 8.04563, 7.61478], [-1.200866, 8.04563, 10.660692], [1.384068, 8.200569, 1.522956], [1.384068, 8.200569, 4.568868], [1.384068, 8.200569, 7.61478], [-1.391651, 11.920697, 1.522956], [-1.391651, 11.920697, 4.568868], [-1.391651, 11.920697, 7.61478], [-1.391651, 11.920697, 10.660692], [2.981441, 4.074478, 0.0], [2.981441, 4.074478, 3.045912], [2.981441, 4.074478, 6.091824], [2.981441, 4.074478, 9.137736], [-0.000497, 7.982445, 3.045912], [-0.000497, 7.982445, 6.091824], [-0.000497, 7.982445, 9.137736], [1.304822, 1.783593, 1.522956], [1.304822, 1.783593, 4.568868], [1.304822, 1.783593, 7.61478], [1.573304, 10.115586, 1.522956], [1.573304, 10.115586, 4.568868], [1.573304, 10.115586, 7.61478], [1.573304, 10.115586, 10.660692], [4.331467, 0.992159, 0.0], [4.331467, 0.992159, 3.045912], [4.331467, 0.992159, 6.091824], [4.331467, 0.992159, 9.137736], [-1.431858, 10.891404, 3.045912], [-1.431858, 10.891404, 6.091824], [-1.431858, 10.891404, 9.137736], [0.059233, 4.983225, 1.522956], [0.059233, 4.983225, 4.568868], [0.059233, 4.983225, 7.61478], [2.974358, 7.239599, 1.522956], [2.974358, 7.239599, 4.568868], [2.974358, 7.239599, 7.61478], [2.974358, 7.239599, 10.660692], [0.231598, 1.9723, 12.133943], [0.231598, 1.9723, 15.080444], [0.231598, 1.9723, 18.026945], [2.774806, 2.129751, 12.133943], [2.774806, 2.129751, 15.080444], [2.774806, 2.129751, 18.026945], [2.774806, 2.129751, 0.0], [0.070761, 5.982338, 12.133943], [0.070761, 5.982338, 15.080444], [0.070761, 5.982338, 18.026945], [2.872876, 5.959558, 12.133943], [2.872876, 5.959558, 15.080444], [2.872876, 5.959558, 18.026945], [2.872876, 5.959558, 0.0], [0.142828, 9.856131, 12.133943], [0.142828, 9.856131, 15.080444], [0.142828, 9.856131, 18.026945], [2.808934, 10.029621, 12.133943], [2.808934, 10.029621, 15.080444], [2.808934, 10.029621, 18.026945], [2.808934, 10.029621, 0.0], [4.312403, 0.05647, 10.660692], [4.312403, 0.05647, 13.607193], [4.312403, 0.05647, 16.553694], [4.312403, 0.05647, 19.500195], [1.612199, 3.891155, 13.607193], [1.612199, 3.891155, 16.553694], [1.612199, 3.891155, 19.500195], [4.167588, 4.038887, 10.660692], [4.167588, 4.038887, 13.607193], [4.167588, 4.038887, 16.553694], [4.167588, 4.038887, 19.500195], [-1.222629, 7.897463, 13.607193], [-1.222629, 7.897463, 16.553694], [-1.222629, 7.897463, 19.500195], [1.324892, 8.038337, 10.660692], [1.324892, 8.038337, 13.607193], [1.324892, 8.038337, 16.553694], [1.324892, 8.038337, 19.500195], [1.521705, 0.045403, 13.607193], [1.521705, 0.045403, 16.553694], [1.521705, 0.045403, 19.500195], [2.979726, 4.085128, 12.133943], [2.979726, 4.085128, 15.080444], [2.979726, 4.085128, 18.026945], [-0.043524, 7.867979, 12.133943], [-0.043524, 7.867979, 15.080444], [-0.043524, 7.867979, 18.026945], [-0.043524, 7.867979, 0.0], [1.413454, 1.936973, 10.660692], [1.413454, 1.936973, 13.607193], [1.413454, 1.936973, 16.553694], [1.413454, 1.936973, 19.500195], [1.561498, 10.082281, 13.607193], [1.561498, 10.082281, 16.553694], [1.561498, 10.082281, 19.500195], [4.39173, 1.14753, 12.133943], [4.39173, 1.14753, 15.080444], [4.39173, 1.14753, 18.026945], [-1.398924, 10.940479, 12.133943], [-1.398924, 10.940479, 15.080444], [-1.398924, 10.940479, 18.026945], [-1.398924, 10.940479, 0.0], [-1.7e-05, 4.889788, 10.660692], [-1.7e-05, 4.889788, 13.607193], [-1.7e-05, 4.889788, 16.553694], [-1.7e-05, 4.889788, 19.500195], [2.943675, 7.05601, 13.607193], [2.943675, 7.05601, 16.553694], [2.943675, 7.05601, 19.500195]]}, "structure_after_relaxing_A": {"symbols": ["O", "O", "O", "O", "O", "O", "O", "O", "O", "O", "O", "O", "O", "O", "O", "O", "O", "O", "O", "O", "O", "O", "O", "O", "O", "O", "O", "O", "O", "O", "O", "O", "O", "O", "O", "O", "O", "O", "O", "O", "O", "O", "In", "In", "In", "In", "Ga", "Ga", "Ga", "Al", "Al", "Al", "Al", "Al", "Al", "Al", "Ga", "Ga", "Ga", "Ga", "Ga", "Ga", "Ga", "Ga", "Ga", "Ga", "Ga", "Ga", "Ga", "Ga", "O", "O", "O", "O", "O", "O", "O", "O", "O", "O", "O", "O", "O", "O", "O", "O", "O", "O", "O", "O", "O", "O", "O", "O", "O", "O", "O", "O", "O", "O", "O", "O", "O", "O", "O", "O", "O", "O", "O", "O", "O", "O", "Al", "Al", "Al", "Al", "Al", "Al", "Al", "Al", "Al", "Al", "Al", "Ga", "Ga", "Ga", "Ga", "Ga", "Ga", "Ga", "Ga", "Ga", "Ga", "Ga", "Ga", "Ga", "Ga", "Ga", "Ga", "Ga"], "cell": [[5.814, 0.0, 0.0], [-2.852713, 11.989287, 0.0], [0.0, 0.0, 20.973445]], "positions": [[0.183985, 1.877339, 0.034383], [0.168523, 1.819054, 3.059213], [0.172324, 1.80546, 6.091824], [0.175121, 1.8636, 9.132842], [2.68945, 1.916258, 3.059281], [2.689821, 1.903911, 6.091824], [2.702376, 1.931139, 9.133679], [0.107466, 6.025511, 0.010321], [0.149993, 6.018508, 3.052831], [0.147799, 6.020946, 6.091824], [0.106934, 5.96591, 9.153173], [2.934813, 6.221964, 3.050533], [2.925461, 6.211402, 6.091824], [2.904647, 6.203318, 9.105164], [0.170871, 9.893097, 0.066302], [0.205938, 9.960798, 3.048966], [0.210551, 9.965958, 6.091824], [0.198678, 9.945474, 9.145073], [2.738085, 10.032313, 3.059507], [2.737432, 10.048423, 6.091824], [2.735087, 10.04854, 9.115719], [1.43839, 11.947558, 1.545478], [1.443328, 11.948, 4.568868], [1.440885, 11.947107, 7.613976], [1.487528, 3.79131, 1.525089], [1.470456, 3.772472, 4.568868], [1.48703, 3.776879, 7.628489], [1.547189, 3.832683, 10.76948], [4.394254, 3.96274, 1.512592], [4.379164, 3.9762, 4.568868], [4.372688, 3.965642, 7.635433], [-1.168823, 8.008063, 1.481657], [-1.200866, 8.04563, 4.568868], [-1.199375, 8.040184, 7.621928], [-1.213751, 7.962769, 10.702247], [1.357612, 8.174948, 1.500023], [1.384068, 8.200569, 4.568868], [1.373888, 8.195166, 7.617193], [-1.388366, 11.948806, 1.551409], [-1.391651, 11.920697, 4.568868], [-1.392643, 11.934276, 7.610341], [-1.364876, 11.975082, 10.621323], [3.010821, 4.097096, -0.027666], [2.990301, 4.092277, 3.037806], [2.981441, 4.074478, 6.091824], [3.006302, 4.094386, 9.193183], [-0.007255, 7.968477, 3.035636], [-0.000497, 7.982445, 6.091824], [-0.024931, 7.93648, 9.163225], [1.318559, 1.81925, 1.553278], [1.304822, 1.783593, 4.568868], [1.314167, 1.806705, 7.606076], [1.549899, 10.098489, 1.563055], [1.573304, 10.115586, 4.568868], [1.567392, 10.106076, 7.606122], [1.552413, 10.092981, 10.60898], [4.3545, 1.03572, 0.058949], [4.329317, 1.005556, 3.059783], [4.331467, 0.992159, 6.091824], [4.346882, 1.008241, 9.120957], [-1.437735, 10.891274, 3.052966], [-1.431858, 10.891404, 6.091824], [-1.433988, 10.899909, 9.125817], [0.067873, 4.988842, 1.526439], [0.059233, 4.983225, 4.568868], [0.06167, 4.967534, 7.609185], [2.979094, 7.265545, 1.537302], [2.974358, 7.239599, 4.568868], [2.969676, 7.246553, 7.605991], [2.951992, 7.150218, 10.671175], [0.220367, 1.894047, 12.122582], [0.231598, 1.9723, 15.080444], [0.230976, 1.91383, 18.02405], [2.768668, 2.092396, 12.135966], [2.774806, 2.129751, 15.080444], [2.766812, 2.107153, 18.026731], [2.701928, 1.938675, 0.039494], [0.099393, 6.036521, 12.144272], [0.070761, 5.982338, 15.080444], [0.097881, 6.032091, 17.99945], [2.87131, 5.975793, 12.101722], [2.872876, 5.959558, 15.080444], [2.878414, 5.984607, 18.05682], [2.902813, 6.190523, 0.065175], [0.162984, 9.878855, 12.093369], [0.142828, 9.856131, 15.080444], [0.147494, 9.863341, 18.018613], [2.766766, 10.041708, 12.054866], [2.808934, 10.029621, 15.080444], [2.806656, 10.010139, 18.04172], [2.765069, 10.033539, 0.108888], [4.294957, -0.026106, 10.640461], [4.308227, 0.048033, 13.610286], [4.312403, 0.05647, 16.553694], [4.299086, 0.028059, 19.504407], [1.607753, 3.887261, 13.608649], [1.612199, 3.891155, 16.553694], [1.548343, 3.848486, 19.381327], [4.268729, 4.011551, 10.856102], [4.168426, 4.054889, 13.638445], [4.167588, 4.038887, 16.553694], [4.283008, 4.017861, 19.301304], [-1.225283, 7.913538, 13.61001], [-1.222629, 7.897463, 16.553694], [-1.187555, 7.956522, 19.501576], [1.359752, 8.141026, 10.683255], [1.332254, 8.051325, 13.60858], [1.324892, 8.038337, 16.553694], [1.330676, 8.084548, 19.507767], [1.514013, 0.015654, 13.589964], [1.521705, 0.045403, 16.553694], [1.488197, -0.018428, 19.524665], [2.973881, 4.062638, 12.195342], [2.979726, 4.085128, 15.080444], [2.974626, 4.076525, 17.974364], [-0.021548, 7.919928, 12.153003], [-0.043524, 7.867979, 15.080444], [-0.030893, 7.905836, 18.011481], [-0.004602, 7.941329, 0.003685], [1.357021, 1.851697, 10.627317], [1.403903, 1.903092, 13.592417], [1.413454, 1.936973, 16.553694], [1.363504, 1.859508, 19.515332], [1.570619, 10.092885, 13.586911], [1.561498, 10.082281, 16.553694], [1.572123, 10.0951, 19.537502], [4.370859, 1.095699, 12.103284], [4.39173, 1.14753, 15.080444], [4.378087, 1.134513, 18.036521], [-1.416471, 10.907609, 12.109553], [-1.398924, 10.940479, 15.080444], [-1.403523, 10.927024, 18.021969], [-1.418249, 10.900113, 0.048918], [0.030151, 4.930173, 10.688137], [0.000495, 4.905424, 13.598284], [-1.7e-05, 4.889788, 16.553694], [0.035865, 4.954588, 19.469201], [2.947019, 7.053844, 13.599495], [2.943675, 7.05601, 16.553694], [2.969244, 7.154801, 19.487404]]}}, "run_times": ["r²SCAN relaxation of a strained layer in the DFT code, 2 runs (20 atoms): 34 to 45 s each on 16 vCPUs (AMD EPYC, Intel Xeon).", "r²SCAN bands and permittivity of a strained layer in the DFT code, 2 runs (20 atoms): 113 to 126 s each on 16 vCPUs (AMD EPYC, Intel Xeon).", "r²SCAN, HSE06, dielectric-dependent hybrid and spin–orbit levels of a strained layer in the DFT code, 2 runs (20 atoms): 94 to 173 s each on 16 vCPUs (AMD EPYC, Intel Xeon).", "r²SCAN relaxation of the superlattice (140 atoms): 173 s on 16 vCPUs (Intel Xeon)."]}